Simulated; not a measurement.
{"formula": "Ca2SbBr", "space_group": "C2/c", "property": "effective masses", "method": {"name": "r²SCAN+rVV10 without spin–orbit coupling or phonons, as the bare bands' conductivity masses, averaged over each edge's carriers at 300 K", "program": "The DFT code and BoltzTraP2 26.3.1", "known_error": "In our tests against HSE06 with spin–orbit coupling, r²SCAN's mean masses were 8% off for the electrons of 12 semiconductors and 13% off for the holes of nine, which were mostly too light."}, "notes": ["A carrier's mass is the harmonic mean over directions.", "The distance to the next band is the least at one k-point, among the states within 0.1 eV of the edge.", "Spin–orbit coupling on its heavy atoms can change the masses markedly.", "Coordinates of k are in the reciprocal axes of the conventional cell.", "The remaining notes are on the crystal's structure and ground state.", "The gap in r²SCAN+rVV10 is typically 20 to 30% too narrow, by our tests."], "structure": {"cell": {"a": 8.818, "b": 17.66, "c": 7.719, "beta": 124.3}, "sites": [["Ca", "8f", 0.2402, 0.0618, 0.2291], ["Ca", "8f", 0.2423, 0.1872, 0.7703], ["Sb", "4e", 0, 0.6824, 0.25], ["Sb", "4e", 0, 0.9425, 0.25], ["Br", "4e", 0, 0.1949, 0.25], ["Br", "4e", 0, 0.4304, 0.25]], "relaxed_in": "r²SCAN+rVV10", "starting_structure": "a calculated one from the Alexandria database"}, "values": {"electron_mass_mₑ": 0.43, "electron_masses_by_direction_mₑ": {"at 11° from the normal to the ab plane": 0.39, "along b": 0.44, "at 11° from a": 0.47}, "electron_density_of_states_mass_mₑ": 1.0, "effective_density_of_conduction_states_at_300_K_per_cm3": 2.6e+19, "conduction_bottom_at": "zone-boundary point k = (0, 1, 0.5)", "distance_to_the_next_conduction_band_eV": 0.0, "hole_mass_mₑ": 0.64, "hole_masses_by_direction_mₑ": {"at 9° from [101]": 0.32, "along b": 1.0, "along [10−1]": 1.6}, "hole_density_of_states_mass_mₑ": 0.72, "effective_density_of_valence_states_at_300_K_per_cm3": 1.5e+19, "valence_top_at": "Γ", "distance_to_the_next_valence_band_eV": 0.26}, "ground_state": {"method": "r²SCAN+rVV10", "program": "dft", "energy_above_hull_meV_per_atom": 30, "magnetic_order": "none"}, "notes_on_the_results": {"notes": ["The conduction band comes within 0.02 eV of its bottom at Γ too.", "Two bands meet at the conduction bottom, to within 5 meV."]}, "run_times": {"this_property": ["r²SCAN+rVV10 single point with band energies, 6 runs (16 atoms, 3×3×3 k-mesh): from 18 s (bands at 40 k-points) to 52 s (bands at 252 k-points) on 16 vCPUs (Intel Xeon), summing to 4.0 min.", "BoltzTraP2, band interpolation and Boltzmann transport (16 atoms, 5 bands, 776 irreducible k-points): 19 s on 4 vCPUs (AMD EPYC).", "Together these used 66 vCPU-minutes."]}}